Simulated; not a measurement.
{"molecule": "Fe(CO)", "what": "How carbonyliron ionises, takes up an electron and breaks into ions, in the gas", "formula": "CFeO", "ligands": {"CO": "carbonyl"}, "about": "Each species is calculated as one molecule in vacuum, in its lowest form found. Molecules are chosen to fill series, and some have never been made.", "series": ["The ions of M(CO), in the gas", "The ions of FeL (L neutral), in the gas", "The ions of FeHₙ(CO), in the gas", "The ions of FeFₙ(CO), in the gas", "The ions of FeClₙ(CO), in the gas", "The ions of FeBrₙ(CO), in the gas", "The ions of FeIₙ(CO), in the gas", "The ions of Fe(CO)ₙ, in the gas", "The ions of Fe(CO)(NO)ₙ, in the gas", "Ions by the loss of CO from M(CO), in the gas", "Ions by the loss of L from FeL (L neutral), in the gas", "Ions by the loss of CO from FeHₙ(CO), in the gas", "Ions by the loss of CO from FeFₙ(CO), in the gas", "Ions by the loss of CO from FeClₙ(CO), in the gas", "Ions by the loss of CO from FeBrₙ(CO), in the gas", "Ions by the loss of CO from FeIₙ(CO), in the gas", "Ions by the loss of CO from Fe(CO)ₙ, in the gas", "Ions by the loss of CO from Fe(CO)(NO)ₙ, in the gas"], "method": {"program": "PySCF 2.15.1, with density fitting. Our own code converges most of its orbitals, by direct minimisation, moves the atoms, and does some of its sums in a faster order.", "structures": "Relaxed in ωB97X-D3(BJ) and def2-TZVP (def2-SVP on C and H past 12 atoms), with core potentials beyond Kr, and with diffuse s and p functions for an anion. Differences of its forces gave the harmonic vibrations. Hirshfeld's charges and spins rest on spherical, spin-restricted Hartree–Fock atoms in their ground configurations, with fractional fillings.", "search": "A neutral's shapes, conformers and spins were searched with the learned potential OrbMol-v2, and then with DFT. Each ion was relaxed in its likely spins, first in def2-SVP, from the neutral's structure, from forms that the potential proposed and, with up to 8 atoms, from stretched and bent ones. It's the lowest form that any start reached, even if its bonds changed. Other isomers weren't searched for, and may lie lower.", "energies": "Differences of single points on those structures, with all electrons and scalar relativity (X2C), in x2c-TZVPPall with diffuse s, p and d functions (on H, x2c-TZVPall with a diffuse s). Each electronic state is the lowest found in ωB97X-D3(BJ), and the other methods start from it. Open shells are unrestricted, and so is a singlet where that was found to lower it. The main method is ωB97M-V, whose VV10 term is added after convergence, and B2GP-PLYP is a double hybrid. Each species has the spin that is lowest in ωB97M-V, unless all three other functionals put another lower. PBE0, and r²SCAN more so, tend to spread a hole or an extra electron too widely, which makes such ions too stable. An anion counts only if it holds its electron, in ωB97M-V and at its own structure, since the energy of one that doesn't depends on the basis.", "CCSD(T)": "On BHandHLYP's determinant of the same state, in x2c-QZVPPall with diffuse s to f functions (on H, x2c-TZVPPall with diffuse s and p). The empty orbitals are cut to the natural ones with fillings over about 10⁻⁴, and MP2 adds the rest. The valence is correlated, with the outer core of groups 1 to 12 and the filled d shell of groups 13 and 14. It isn't extrapolated to a complete basis.", "shared_terms": "Every method's value includes the same spin–orbit shift, from two-component X2C with Boettger's screening, in a split-valence basis, with 30% exact and 70% non-collinear Slater exchange, whose spin part is scaled where a transition metal's spin would otherwise change. In tests that scaling itself lowered a state by up to 0.14 eV (2% of an ionisation energy), and which states had it isn't recorded. The shift can also miss much of a degenerate level's lowering, which matters most in small radicals of heavy metals. Adiabatic values and thresholds are for 0 K, with the same unscaled zero-point energies. Vertical ones have none. An affinity is positive where the anion lies below the neutral.", "neutrals_whose_search_was_refined_in_PBE0-D3(BJ)_in_dft": ["CO"]}, "checks_against_measurements": ["On 24 measured vertical ionisation energies of transition metals' compounds (d⁰ and d¹⁰ halides and oxides, metallocenes and two carbonyls), ωB97M-V is off by a mean of 0.22 eV (2.3%), which passes the limit of 5% that was set beforehand, as do its trends. It had no case like this one, so this counts as unchecked.", "On 23 measured adiabatic ionisation energies of transition metals' compounds (small oxides, carbonyls, Cp compounds and three monofluorides), ωB97M-V is off by a mean of 0.22 eV (2.9%), which passes the limit of 5% that was set beforehand, as do its trends. Its mean signed error is -1.8%, and its largest is 0.68 eV. Its differences between related molecules are 16% off, and 37 of the 38 that are clearly not zero have the right sign. The other methods' mean errors are PBE0-D3(BJ) 2.4% on 23, r²SCAN-D4 2.7% on 23, B2GP-PLYP-D3(BJ) 7.1% on 23, CCSD(T) 1.7% on 14.", "On 36 measured adiabatic electron affinities of transition metals' compounds (mostly oxides and carbonyls, with only two halides), ωB97M-V is off by a mean of 0.20 eV (9.8%), which passes the limit of 12% that was set beforehand, as do its trends. It had no case like this one, so this counts as unchecked.", "On 14 measured vertical detachment energies (two thirds of them of metal halides' closed-shell anions), ωB97M-V is off by a mean of 0.13 eV (2.7%), but that is too few to judge. It gave no value for 1 more. Its mean signed error is -2.0%, and its largest is 0.22 eV. Its differences between related molecules are 17% off, and 5 of the 5 that are clearly not zero have the right sign. The other methods' mean errors are PBE0-D3(BJ) 11.1% on 14, r²SCAN-D4 15.0% on 14, B2GP-PLYP-D3(BJ) 5.4% on 14, CCSD(T) 1.2% on 14.", "On 16 measured thresholds of dissociative ionisation (of halomethanes, three hydrides and three carbonyls), ωB97M-V is off by a mean of 0.25 eV (2.1%), which passes the limit of 3% that was set beforehand, as do its trends. It had no case like this one, so this counts as unchecked.", "Vertical affinities and the other thresholds have no check of their own."], "check_of_the_search": "120 of these molecules, of up to 25 atoms, were drawn at random and calculated again from other starts, with twice the search. Of 63 main-group ones, 59 kept their ionisation energies and adiabatic affinity within 0.05 eV (about 0.5% of an ionisation energy), and in 1 a value changed by over 0.2 eV or only one search found the ion. Of 57 with a transition metal, 54 kept their ionisation energies and adiabatic affinity within 0.05 eV (about 0.5% of an ionisation energy), and in none a value changed by over 0.2 eV or only one search found the ion.", "check_in_a_second_code": "Psi4 1.11 repeated ωB97M-V's single points for 56 small molecules drawn at random, from its own first guess and with no search for the electronic state. Of 99 adiabatic ionisation energies and affinities, 88 agree within 0.02 eV (about 0.2% of an ionisation energy, or 1% of an affinity), and 9 differ by over 0.1 eV. In 8 of those Psi4's total energies are the higher, as they would be if it stopped in a higher state. The median difference is 0.3 meV. ", "doubts": ["Some of these results are doubtful; see the notes after them."], "ionisation": {"vertical_ionisation_energy": {"eV": {"ωB97M-V": 6.32, "PBE0-D3(BJ)": 6.69, "r²SCAN-D4": 6.99, "B2GP-PLYP-D3(BJ)": 6.58, "CCSD(T)": 6.65}, "agreement": "They agree on its sign, and span 0.67 eV (11% of ωB97M-V's).", "of_which_eV": {"spin–orbit": 0.0}}, "adiabatic_ionisation_energy": {"eV": {"ωB97M-V": 6.3, "PBE0-D3(BJ)": 6.71, "r²SCAN-D4": 7.06, "B2GP-PLYP-D3(BJ)": 6.6, "CCSD(T)": 6.7}, "agreement": "They agree on its sign, and span 0.76 eV (12% of ωB97M-V's).", "of_which_eV": {"zero-point": 0.02, "spin–orbit": 0.0}}, "the_ion's_relaxation_from_the_neutral's_structure_in_ωB97M-V_eV": -0.04, "the_orbital_that_is_emptied_in_ωB97M-V": {"percent_on": {"Fe 4s": 72, "C 2s": 10, "beyond the free atoms' filled and partly filled shells": 15}, "rms_radius_Å": 1.7, "without_that_electron_it_is_a": "quartet"}}, "attachment": {"vertical_electron_affinity": {"eV": {"ωB97M-V": 0.9, "PBE0-D3(BJ)": 0.74, "r²SCAN-D4": 0.74, "B2GP-PLYP-D3(BJ)": 0.69, "CCSD(T)": 1.05}, "agreement": "They agree on its sign, and span 0.36 eV (40% of ωB97M-V's).", "of_which_eV": {"spin–orbit": 0.0}}, "adiabatic_electron_affinity": {"eV": {"ωB97M-V": 0.97, "PBE0-D3(BJ)": 0.84, "r²SCAN-D4": 0.89, "B2GP-PLYP-D3(BJ)": 0.72, "CCSD(T)": 1.2}, "agreement": "They agree on its sign, and span 0.48 eV (49% of ωB97M-V's).", "of_which_eV": {"zero-point": 0.0, "spin–orbit": 0.0}}, "anion's_vertical_detachment_energy": {"eV": {"ωB97M-V": 0.83, "PBE0-D3(BJ)": 0.99, "r²SCAN-D4": 1.1, "B2GP-PLYP-D3(BJ)": 0.8, "CCSD(T)": 1.14}, "agreement": "They agree on its sign, and span 0.34 eV (41% of ωB97M-V's).", "of_which_eV": {"spin–orbit": 0.0}}, "the_ion's_relaxation_from_the_neutral's_structure_in_ωB97M-V_eV": -0.06, "the_extra_electron's_orbital_in_the_relaxed_anion_in_ωB97M-V": {"percent_on": {"Fe 4s": 60, "C 2s": 11, "Fe 3d": 4, "beyond the free atoms' filled and partly filled shells": 25}, "rms_radius_Å": 2.1, "without_that_electron_it_is_a": "triplet"}}, "breaking": {"a_threshold_is": "The least energy that an electron has to bring, for two parts at rest in their lowest forms. An ion can appear later than that, since no barrier or rate of breaking is calculated, and attachment happens only at the molecule's resonances, which aren't calculated either. A negative threshold means that the step gives out energy. To break a bond into neutrals or an ion pair, an electron usually has to excite the molecule first, which can take several eV more than the energy given. Only the breaks that are listed were calculated, and another, such as one within a ligand or the loss of H2 or HX, may need less.", "breaks": [{"parts": [{"species": "Fe", "name": "iron atom", "spins": {"Fe": "quintet", "Fe⁺": "sextet", "Fe⁻": "quartet"}, "in_ωB97M-V_eV": {"adiabatic ionisation energy": 8.07, "adiabatic electron affinity": 0.11}}, {"species": "CO", "name": "carbon monoxide", "spins": {"CO": "singlet", "CO⁺": "doublet"}, "in_ωB97M-V_eV": {"adiabatic ionisation energy": 14.21}, "notes": ["No form of CO⁻ was found that holds its electron and lies less than 1 eV above CO, in ωB97X-D3(BJ) and without zero-point energy."]}], "thresholds": [{"bond dissociation energy at 0 K": "Fe(CO) → Fe + CO", "eV": {"ωB97M-V": -0.1, "PBE0-D3(BJ)": 0.56, "r²SCAN-D4": 1.16, "B2GP-PLYP-D3(BJ)": 0.31, "CCSD(T)": 0.08}, "agreement": "They disagree on its sign, and span 1.26 eV (1260% of ωB97M-V's).", "of_which_eV": {"zero-point": -0.04, "spin–orbit": 0.0}}, {"dissociative ionisation": "e⁻ + Fe(CO) → Fe⁺ + CO + 2 e⁻", "eV": {"ωB97M-V": 7.97, "PBE0-D3(BJ)": 8.22, "r²SCAN-D4": 8.9, "B2GP-PLYP-D3(BJ)": 8.11, "CCSD(T)": 7.96}, "agreement": "They agree on its sign, and span 0.94 eV (12% of ωB97M-V's).", "of_which_eV": {"zero-point": -0.04, "spin–orbit": 0.0}, "dissociation_energy_of_Fe(CO)⁺_into_these_in_ωB97M-V_eV": 1.67}, {"dissociative ionisation": "e⁻ + Fe(CO) → Fe + CO⁺ + 2 e⁻", "eV": {"ωB97M-V": 14.12, "PBE0-D3(BJ)": 14.53, "r²SCAN-D4": 15.0, "B2GP-PLYP-D3(BJ)": 14.34, "CCSD(T)": 14.08}, "agreement": "They agree on its sign, and span 0.92 eV (7% of ωB97M-V's).", "of_which_eV": {"zero-point": -0.04, "spin–orbit": 0.0}, "dissociation_energy_of_Fe(CO)⁺_into_these_in_ωB97M-V_eV": 7.82}, {"dissociative attachment": "e⁻ + Fe(CO) → Fe⁻ + CO", "eV": {"ωB97M-V": -0.21, "PBE0-D3(BJ)": 0.32, "r²SCAN-D4": 0.7, "B2GP-PLYP-D3(BJ)": 0.25, "CCSD(T)": 0.15}, "agreement": "They disagree on its sign, and span 0.91 eV (433% of ωB97M-V's).", "of_which_eV": {"zero-point": -0.04, "spin–orbit": 0.0}, "dissociation_energy_of_Fe(CO)⁻_into_these_in_ωB97M-V_eV": 0.76}, {"ion pair": "e⁻ + Fe(CO) → Fe⁻ + CO⁺ + e⁻", "eV": {"ωB97M-V": 14.01, "PBE0-D3(BJ)": 14.3, "r²SCAN-D4": 14.53, "B2GP-PLYP-D3(BJ)": 14.27, "CCSD(T)": 14.15}, "agreement": "They agree on its sign, and span 0.52 eV (4% of ωB97M-V's).", "of_which_eV": {"zero-point": -0.04, "spin–orbit": 0.0}}]}], "notes": ["In ωB97M-V the lowest dissociative ionisation here is e⁻ + Fe(CO) → Fe⁺ + CO + 2 e⁻, at 7.97 eV. It's the lowest in the other methods too."]}, "structures": [{"species": "Fe(CO)", "spin": "quintet", "⟨S²⟩_in_ωB97M-V": 6.16, "spins_relaxed": ["singlet", "triplet", "quintet"], "electronic_energies_of_other_low_spins_over_this_one_eV": {"triplet": {"ωB97M-V": -0.18, "PBE0-D3(BJ)": 0.11, "r²SCAN-D4": 0.19, "B2GP-PLYP-D3(BJ)": 0.04, "note": "This is a mixture of spins (⟨S²⟩ is 2.73 in ωB97M-V), so the pure triplet's gap may differ much."}}, "starts_relaxed": {"by the learned potential": 30, "by DFT": 15}, "in_ωB97X-D3(BJ)": {"parts": [{"part": "Fe", "count": 1, "Hirshfeld_charge_e": 0.07, "Hirshfeld_spin": 4.14}, {"part": "CO", "count": 1, "distances_Å": {"Fe–C": 1.887}, "Hirshfeld_charge_e": -0.07, "Hirshfeld_spin": -0.14}], "zero_point_energy_eV": 0.181, "harmonic_wavenumbers_cm⁻¹": "214 216 394 2100", "atoms_Å": "Fe 0.000 0.000 0.000; C -1.092 -1.504 -0.326; O -1.751 -2.414 -0.526"}}, {"species": "Fe(CO)⁺", "spin": "quartet", "⟨S²⟩_in_ωB97M-V": 3.77, "spins_relaxed": ["doublet", "quartet", "sextet"], "starts_relaxed": {"by the learned potential": 42, "by DFT": 10}, "in_ωB97X-D3(BJ)": {"parts": [{"part": "Fe", "count": 1, "Hirshfeld_charge_e": 0.79, "Hirshfeld_spin": 3.01}, {"part": "CO", "count": 1, "distances_Å": {"Fe–C": 1.935}, "Hirshfeld_charge_e": 0.21, "Hirshfeld_spin": -0.01}], "zero_point_energy_eV": 0.201, "harmonic_wavenumbers_cm⁻¹": "303 304 355 2285", "atoms_Å": "Fe 0.000 0.000 0.000; C -1.066 -1.575 -0.358; O -1.682 -2.486 -0.568"}}, {"species": "Fe(CO)⁻", "spin": "quartet", "⟨S²⟩_in_ωB97M-V": 4.17, "spins_relaxed": ["doublet", "quartet", "sextet"], "electronic_energies_of_other_low_spins_over_this_one_eV": {"doublet": {"ωB97M-V": 0.49, "PBE0-D3(BJ)": 0.46, "r²SCAN-D4": 0.28, "B2GP-PLYP-D3(BJ)": 0.61, "note": "This is a mixture of spins (⟨S²⟩ is 2.20 in ωB97M-V), so the pure doublet's gap may differ much."}}, "starts_relaxed": {"by the learned potential": 42, "by DFT": 11}, "in_ωB97X-D3(BJ)": {"parts": [{"part": "Fe", "count": 1, "Hirshfeld_charge_e": -0.6, "Hirshfeld_spin": 3.46}, {"part": "CO", "count": 1, "distances_Å": {"Fe–C": 1.778}, "Hirshfeld_charge_e": -0.4, "Hirshfeld_spin": -0.46}], "zero_point_energy_eV": 0.18, "harmonic_wavenumbers_cm⁻¹": "280 282 476 1860", "atoms_Å": "Fe 0.000 0.000 0.000; C -0.979 -1.447 -0.330; O -1.624 -2.400 -0.549"}}], "notes_on_the_results": {"doubts": ["ωB97M-V is 0.40 eV from CCSD(T) for the adiabatic ionisation energy (and over 0.35 eV for 1 threshold), so the main value is unsure.", "CCSD(T) is unsure, since its triples move it by 0.64 eV for e⁻ + Fe(CO) → Fe⁺ + CO + 2 e⁻.", "The methods disagree on the spin of Fe(CO): the triplet is lower in ωB97M-V, by up to 0.18 eV. The relaxed Fe(CO) is taken as the quintet in every method.", "The methods disagree on the spin of Fe(CO): in CCSD(T) the triplet, at the anion's structure, is 0.06 eV below the relaxed quintet that is given, in electronic energy.", "In ωB97M-V, Fe(CO)⁻ is a mixture of spins (⟨S²⟩ is 4.17, against 3.75 for a pure quartet), and no energy is corrected for that.", "The methods disagree on the spin of Fe⁺: the quartet is lower in ωB97M-V, by up to 0.13 eV. The relaxed Fe⁺ is taken as the sextet in every method.", "In ωB97M-V, Fe(CO)⁻ at the neutral's structure is a mixture of spins (⟨S²⟩ is 4.15, against 3.75 for a pure quartet), and no energy is corrected for that.", "In ωB97M-V, Fe(CO) at the anion's structure is a mixture of spins (⟨S²⟩ is 2.75, against 2.00 for a pure triplet), and no energy is corrected for that.", "In ωB97M-V the neutral is 0.14 eV lower at the anion's structure than at its own, so it has a lower form."]}, "run_times": ["search over shapes, conformers and spins, with the learned potential OrbMol-v2 (3 atoms): 19 s on 4 vCPUs (AMD EPYC).", "ωB97X-D3(BJ) relaxations of a neutral species, with its vibrations, and its single points in four functionals and with spin–orbit coupling, and its ions at that structure, its Hartree–Fock orbitals and its dipole in small fields, in PySCF, 3 runs (1 to 3 atoms): 21 to 731 s each on 4 vCPUs (AMD EPYC).", "CCSD(T) in a quadruple-zeta basis, in PySCF, 3 runs (3 atoms): 184 to 421 s each on 8 vCPUs (AMD EPYC).", "search over the ions' shapes, conformers and spins, with the learned potential OrbMol-v2 (3 atoms): 19 s on 4 vCPUs (AMD EPYC).", "ωB97X-D3(BJ) relaxations of a cation, with its vibrations, and its single points in four functionals and with spin–orbit coupling, in PySCF, 3 runs (1 to 3 atoms): 26 to 203 s each on 4 vCPUs (AMD EPYC, Intel Xeon).", "ωB97X-D3(BJ) relaxations of an anion, with its vibrations, and its single points in four functionals and with spin–orbit coupling, in PySCF, 2 runs (1 to 3 atoms): 66 to 541 s each on 4 vCPUs (AMD EPYC).", "CCSD(T) in a quadruple-zeta basis, in PySCF, 5 runs (1 to 2 atoms): 7 to 33 s each on 4 vCPUs (AMD EPYC).", "ωB97X-D3(BJ) relaxations of an anion, in PySCF (2 atoms): 14 s on 4 vCPUs (AMD EPYC)."]}